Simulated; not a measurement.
{"formula": "SrY2Zn3", "space_group": "P4/mmm", "property": "plasma frequency and Fermi velocity", "method": {"name": "r²SCAN", "program": "The DFT code and BoltzTraP2 26.3.1", "known_error": "In our tests on 28 metals, its plasma frequencies missed the measured ones by 13% in the median and were mostly too high, most of all in the magnets Fe and FeSn, at 1.7 and 2.6 times the measured."}, "notes": ["BoltzTraP2 interpolated the bands from 140 irreducible k-points. The sums over the Fermi surface are at 300 K, without spin–orbit coupling. The plasma frequency is Drude's, unscreened. All electrons are taken to have one mean free path λ, which isn't calculated. Correlations that make electrons heavier are left out."], "values": {"plasma_frequency_eV": 3.53, "rms_fermi_velocity_1e5_m_per_s": 4.13, "resistivity_times_mean_free_path_1e-16_ohm_m2": 17.4, "lowest_plasma_frequency_eV": 2.44, "highest_plasma_frequency_eV": 3.97, "resistivity_times_mean_free_path_along_best_axis_1e-16_ohm_m2": 14.0, "resistivity_times_mean_free_path_along_worst_axis_1e-16_ohm_m2": 33.9}, "structure": {"cell": {"a": 3.657, "c": 11.017}, "sites": [["Sr", "1a", 0, 0, 0], ["Y", "2g", 0, 0, 0.3417], ["Zn", "1d", 0.5, 0.5, 0.5], ["Zn", "2h", 0.5, 0.5, 0.1977]], "relaxed_in": "r²SCAN", "starting_structure": "a calculated one from the Alexandria database"}, "ground_state": {"method": "r²SCAN", "program": "dft", "energy_above_hull_meV_per_atom": 46, "magnetic_order": "none"}, "notes_on_the_results": {"notes": ["The plasma frequency is 3.97 eV in the ab plane and 2.44 along c, with a root mean square of 3.53. On their own k-mesh, these sums have 0.69 states per eV and atom at the Fermi level.", "The resistivity times λ is 14.0 × 10⁻¹⁶ Ω m² in the ab plane and 33.9 along c, with a harmonic mean of 17.4."]}, "run_times": {"this_property": ["r²SCAN single point with band energies, 2 runs (6 atoms, 288 k-points): 14 s (bands at 60 k-points) and 21 s (bands at 140 k-points) on 4 vCPUs (AMD EPYC).", "r²SCAN single point with band energies (6 atoms, 288 k-points, bands at 320 k-points): 11 s on 16 vCPUs (AMD EPYC).", "BoltzTraP2, band interpolation and Boltzmann transport, 2 runs (6 atoms, 6 bands): 6 s (60 irreducible k-points) and 7 s (140 irreducible k-points) on 4 vCPUs (AMD EPYC).", "Together these used 6.1 vCPU-minutes."]}}